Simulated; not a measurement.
{"formula": "Mo3Co2N", "space_group": "P4_132", "property": "magnetocrystalline anisotropy and orbital moments", "method": {"name": "r²SCAN with spin–orbit coupling, by second variation with a local stand-in for r²SCAN's exchange–correlation kernel in the spins' response", "program": "dft", "known_error": "We haven't tested its orbital moments against measurements."}, "notes": ["Orbital moments are means over a site's atoms, within atomic spheres, in second variation, and positive where parallel to the atom's spin.", "The finest k-mesh has 128 points, with 162 empty bands and a smearing of 0.1 eV.", "The remaining notes are on the crystal's structure and ground state.", "r²SCAN can give a metal moments that are too large, or that the real one lacks, and can choose the wrong order.", "r²SCAN puts the magnetic metals Cr, Fe and Co too low in energy beside many of their compounds, so this crystal's energy above the hull may be too high."], "values": {"anisotropy_constant_MJ_per_m3": null, "spin_magnetisation_T": 0.47, "orbital_moments_μB": {"spins along a": {"Mo": -0.002, "Co": 0.087}}}, "structure": {"cell": {"a": 6.636}, "sites": [["Mo", "12d", 0.125, 0.2028, 0.4528], ["Co", "8c", 0.071, 0.071, 0.071], ["N", "4a", 0.375, 0.375, 0.375]], "relaxed_in": "r²SCAN", "starting_structure": "a measured one from the Crystallography Open Database"}, "ground_state": {"method": "r²SCAN", "program": "dft", "energy_above_hull_meV_per_atom": 35, "magnetic_order": "ferromagnetic"}, "notes_on_the_results": {"notes": ["Spin–orbit coupling is added to the collinear state by second variation. In r²SCAN the spin moments within atomic spheres are Co 1.64 μB.", "The crystal and its order are cubic, so to second order in the coupling no direction is favoured. The fourth-order constant that is left isn't calculated. In a metal it is usually some hundredths of a MJ/m³, but can be much more where an atom has a large orbital moment."]}, "run_times": {"this_property": ["r²SCAN single point with force-theorem magnetic anisotropy (24 atoms, 128 k-points, spin-polarised): 65 s on 16 vCPUs (AMD EPYC)."]}}